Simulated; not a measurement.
{"material": "Mg(0001) on YF₃(001) (β-YF₃ structure)", "family": "metal films on oxides and halides", "design": {"metal": "Mg(0001)", "substrate": "YF3(001)"}, "interface": "Mg(0001) on YF₃(001) (β-YF₃ structure)", "metal_structure": "hcp", "model": "A clean film on a clean face, at 0 K. It is strained to a common cell with at least six of its atoms to a layer, and never to a smaller one or a multiple of that, even where the two lattices match, so it usually meets the face at many different sites. The work of adhesion is the work to part them, or twice the metal's surface energy if that is less. The contact angle follows from it by the Young–Dupré equation.", "method": "r²SCAN+rVV10 with PAW at 450 eV, in the DFT code. The learned potential PET-MAD searched for the face's reconstruction and the film's placing, and DFT relaxed the lowest that it found, with the ceramic's lower half held and the film's outer layers rigid. There is no dipole correction. Each material's crystal and surface energy, and an insulator's band edges, were calculated once beforehand, and aren't among this design's timed runs.", "check_against_measurements": {"summary": "The work of adhesion was compared with published wetting, mostly read at second hand (Harding 1970, Ogino 1973, Li 1992, Gladkikh 2015, and others). Nearly all is of liquid drops, whose works were divided by 0.78, the median ratio of the liquids' measured tensions to the calculated surface energies. On 46 pairs, changes were 0.73 J/m² off, against 0.84 for predicting none, but changes of substrate alone were no better than predicting none, and Fe, Co and Ni on silica came out about 1 J/m² too low. So the least change is supported only for a change of metal. A single contact angle, fitted to all pairs, does better, at 0.60. Pairs that reacted in the laboratory were left out, though some are allowed here, such as Ti on MgO. The angle was not scored, and the height and the barrier are unchecked. Three pairs that were found later, on Y₂O₃ and BaTiO₃, were missed by 0.4 to 0.6 J/m², and leave those figures nearly as they are. Only 16 of the listed crystals were compared, so the rest are unchecked, as are films of Sb, Bi and compounds.", "properties": {"work of adhesion": {"bar": "missed, with an error in a change of 0.73 J/m² where at most 0.45 was allowed, and 73% of signs right where 80% were needed", "least_change_taken_as_resolved": "0.8 J/m²"}}, "failed": {"a work of adhesion's change between two substrates": "an error in a change of 0.68 J/m², against a bar of 0.45 and 0.60 for predicting no change"}}, "work_of_adhesion_J_per_m2": 0.6, "work_to_part_J_per_m2": 0.6, "work_to_part_before_sides_relax_J_per_m2": 1.12, "work_to_part_by_PET_MAD_J_per_m2": 0.7, "given_back_as_sides_relax_J_per_m2": {"film": 0.13, "ceramic": 0.39}, "contact_angle_degrees": 95, "metal_surface_energy_J_per_m2": 0.66, "ceramic_surface_energy_mean_of_both_faces_J_per_m2": 1.05, "first_layer_above_highest_ceramic_atom_angstrom": 1.71, "first_layer_to_nearest_ceramic_atom": {"Mg–F": {"least_angstrom": 2.02, "mean_angstrom": 2.7, "film_atoms": 10, "film_atoms_near_the_least": 6, "near_means_within_angstrom": 0.35}, "Mg–Y": {"least_angstrom": 3.26, "mean_angstrom": 3.5, "film_atoms": 10, "film_atoms_near_the_least": 9, "near_means_within_angstrom": 0.35}}, "in_the_top_angstrom_of_a_cell_of_the_bare_face": "3 F and 1 Y", "area_angstrom2": 87.0, "film_principal_strains": [0.0552, -0.0604], "angle_as_laid_between_film_shortest_in_plane_bond_and_face_shortest_repeat_degrees": 0.0, "k_mesh": [4, 2, 1], "electron_barrier_with_HSE06_edges_eV": 2.68, "ceramic_HSE06_gap_on_its_mesh_eV": 10.32, "barrier_range_over_the_middle_atoms_eV": 1.02, "barrier_definition": "The bulk's HSE06 conduction edge, lined up on the electrostatic potential at the slab's middle atoms, less the slab's r²SCAN+rVV10 Fermi level. The range is the span of those atoms' line-ups. That span is between single sites of a thin, relaxed slab, and isn't the mean's error. In 173 test designs the innermost atoms alone moved the mean by at most about 0.25 eV.", "bulk_HSE06_and_r2SCAN_edges_seconds_on_16_CPUs": 31, "crystals": ["YF₃ is indexed in Pnma, with a = 6.364 Å, b = 6.838 Å, c = 4.347 Å, as DFT relaxed it. It started from the Crystallography Open Database's entry 4124705, which PET-MAD relaxed first."], "structure_relaxed_by_PET_MAD": {"cell_angstrom": [[6.364, 0.0, 0.0], [0.0, 13.677, 0.0], [0.0, 0.0, 29.184]], "elements": ["F", "F", "F", "F", "F", "F", "Y", "Y", "Y", "Y", "F", "F", "F", "F", "F", "F", "F", "F", "F", "F", "F", "F", "Y", "Y", "Y", "Y", "F", "F", "F", "F", "F", "F", "F", "F", "F", "F", "F", "F", "Y", "Y", "Y", "Y", "F", "F", "F", "F", "F", "F", "F", "F", "F", "F", "F", "F", "Y", "Y", "Y", "Y", "F", "F", "F", "F", "F", "F", "Mg", "Mg", "Mg", "Mg", "Mg", "Mg", "Mg", "Mg", "Mg", "Mg", "Mg", "Mg", "Mg", "Mg", "Mg", "Mg", "Mg", "Mg", "Mg", "Mg", "Mg", "Mg", "Mg", "Mg", "Mg", "Mg", "Mg", "Mg", "Mg", "Mg", "Mg", "Mg", "Mg", "Mg", "Mg", "Mg", "Mg", "Mg", "Mg", "Mg"], "positions_angstrom": [[2.521, 3.184, 5.501], [2.521, 10.023, 5.501], [2.522, 0.232, 5.5], [2.522, 7.071, 5.5], [0.271, 5.128, 6.167], [0.271, 11.967, 6.167], [3.981, 1.709, 6.3], [3.981, 8.547, 6.3], [2.376, 5.128, 6.665], [2.376, 11.966, 6.665], [6.081, 1.709, 6.825], [6.081, 8.548, 6.825], [4.338, 3.858, 6.897], [4.338, 10.697, 6.897], [4.338, 6.398, 6.897], [4.338, 13.237, 6.897], [1.156, 3.779, 8.04], [1.156, 10.618, 8.04], [1.156, 6.478, 8.039], [1.156, 13.316, 8.039], [3.018, 1.71, 8.199], [3.018, 8.548, 8.199], [5.627, 5.129, 8.245], [5.627, 11.967, 8.245], [0.832, 1.71, 8.853], [0.832, 8.548, 8.853], [3.321, 5.129, 8.955], [3.321, 11.967, 8.955], [5.308, 2.987, 9.094], [5.308, 9.826, 9.094], [5.308, 0.432, 9.094], [5.308, 7.271, 9.094], [2.181, 2.98, 10.257], [2.16, 9.822, 10.281], [2.153, 0.438, 10.289], [2.158, 7.277, 10.268], [0.172, 5.123, 10.451], [0.206, 11.971, 10.456], [4.05, 1.695, 10.541], [4.039, 8.556, 10.541], [2.4, 5.126, 10.915], [2.415, 11.966, 10.986], [6.226, 1.764, 11.202], [6.217, 8.52, 11.177], [4.247, 3.849, 11.525], [4.291, 10.68, 11.438], [4.232, 6.373, 11.47], [4.294, 13.241, 11.41], [1.324, 3.896, 12.506], [1.244, 10.717, 12.543], [1.263, 6.369, 12.528], [1.23, 13.226, 12.557], [3.092, 1.689, 12.546], [3.059, 8.542, 12.548], [5.704, 5.119, 12.68], [5.653, 11.978, 12.731], [1.029, 1.723, 13.115], [0.984, 8.544, 13.091], [3.94, 5.11, 14.201], [3.744, 11.997, 13.766], [5.8, 3.227, 13.918], [5.63, 9.852, 13.786], [5.558, 0.493, 13.721], [5.508, 7.135, 13.691], [10.002, 11.998, 15.715], [7.014, 12.112, 16.209], [5.197, 14.607, 15.698], [8.404, 14.85, 16.21], [6.495, 17.392, 15.917], [4.293, 20.433, 15.384], [9.511, 17.568, 15.653], [7.472, 20.275, 16.028], [5.638, 23.161, 15.843], [8.761, 22.929, 16.104], [5.194, 11.002, 18.504], [8.402, 10.951, 18.611], [6.493, 13.785, 18.602], [9.716, 13.634, 18.54], [7.718, 16.503, 18.643], [5.745, 19.186, 18.381], [4.506, 16.411, 18.279], [8.993, 19.181, 18.437], [7.085, 21.932, 18.573], [3.955, 21.877, 18.455], [10.065, 11.976, 21.122], [6.883, 11.976, 21.122], [4.974, 14.712, 21.122], [8.156, 14.712, 21.122], [6.247, 17.447, 21.122], [4.337, 20.182, 21.122], [9.429, 17.447, 21.122], [7.52, 20.182, 21.122], [5.61, 22.918, 21.122], [8.792, 22.918, 21.122], [5.398, 11.064, 23.684], [8.58, 11.064, 23.684], [6.671, 13.8, 23.684], [9.853, 13.8, 23.684], [7.944, 16.535, 23.684], [6.034, 19.27, 23.684], [4.762, 16.535, 23.684], [9.217, 19.27, 23.684], [7.307, 22.006, 23.684], [4.125, 22.006, 23.684]]}, "structure_relaxed_by_DFT": {"cell_angstrom": [[6.364, 0.0, 0.0], [0.0, 13.677, 0.0], [0.0, 0.0, 29.184]], "elements": ["F", "F", "F", "F", "F", "F", "Y", "Y", "Y", "Y", "F", "F", "F", "F", "F", "F", "F", "F", "F", "F", "F", "F", "Y", "Y", "Y", "Y", "F", "F", "F", "F", "F", "F", "F", "F", "F", "F", "F", "F", "Y", "Y", "Y", "Y", "F", "F", "F", "F", "F", "F", "F", "F", "F", "F", "F", "F", "Y", "Y", "Y", "Y", "F", "F", "F", "F", "F", "F", "Mg", "Mg", "Mg", "Mg", "Mg", "Mg", "Mg", "Mg", "Mg", "Mg", "Mg", "Mg", "Mg", "Mg", "Mg", "Mg", "Mg", "Mg", "Mg", "Mg", "Mg", "Mg", "Mg", "Mg", "Mg", "Mg", "Mg", "Mg", "Mg", "Mg", "Mg", "Mg", "Mg", "Mg", "Mg", "Mg", "Mg", "Mg", "Mg", "Mg"], "positions_angstrom": [[2.521, 3.184, 5.501], [2.521, 10.023, 5.501], [2.522, 0.232, 5.5], [2.522, 7.071, 5.5], [0.271, 5.128, 6.167], [0.271, 11.967, 6.167], [3.981, 1.709, 6.3], [3.981, 8.547, 6.3], [2.376, 5.128, 6.665], [2.376, 11.966, 6.665], [6.081, 1.709, 6.825], [6.081, 8.548, 6.825], [4.338, 3.858, 6.897], [4.338, 10.697, 6.897], [4.338, 6.398, 6.897], [4.338, 13.237, 6.897], [1.156, 3.779, 8.04], [1.156, 10.618, 8.04], [1.156, 6.478, 8.039], [1.156, 13.316, 8.039], [3.018, 1.71, 8.199], [3.018, 8.548, 8.199], [5.627, 5.129, 8.245], [5.627, 11.967, 8.245], [0.832, 1.71, 8.853], [0.832, 8.548, 8.853], [3.321, 5.129, 8.955], [3.321, 11.967, 8.955], [5.308, 2.987, 9.094], [5.308, 9.826, 9.094], [5.308, 0.432, 9.094], [5.308, 7.271, 9.094], [2.196, 2.989, 10.22], [2.179, 9.828, 10.251], [2.172, 0.43, 10.258], [2.174, 7.265, 10.227], [0.187, 5.121, 10.395], [0.261, 11.969, 10.367], [4.052, 1.692, 10.546], [4.043, 8.553, 10.548], [2.408, 5.125, 10.943], [2.452, 11.963, 11.062], [6.252, 1.773, 11.139], [6.241, 8.502, 11.13], [4.254, 3.845, 11.498], [4.344, 10.665, 11.351], [4.24, 6.368, 11.433], [4.345, 13.247, 11.32], [1.298, 3.88, 12.452], [1.178, 10.697, 12.47], [1.243, 6.381, 12.466], [1.173, 13.231, 12.482], [3.048, 1.674, 12.488], [3.013, 8.556, 12.485], [5.702, 5.121, 12.702], [5.632, 11.976, 12.728], [0.994, 1.705, 13.121], [0.951, 8.543, 13.114], [3.896, 5.118, 14.106], [3.503, 11.983, 13.388], [5.752, 3.191, 13.842], [5.545, 9.83, 13.681], [5.476, 0.505, 13.601], [5.469, 7.154, 13.625], [9.775, 12.005, 15.408], [6.83, 12.101, 16.11], [5.045, 14.559, 15.622], [8.298, 14.825, 16.192], [6.408, 17.368, 15.899], [4.271, 20.403, 15.384], [9.454, 17.592, 15.644], [7.449, 20.233, 16.028], [5.463, 23.195, 15.766], [8.664, 22.947, 16.097], [5.133, 11.029, 18.474], [8.336, 11.014, 18.557], [6.493, 13.793, 18.566], [9.727, 13.653, 18.493], [7.729, 16.527, 18.613], [5.747, 19.199, 18.397], [4.514, 16.426, 18.284], [8.989, 19.196, 18.433], [7.041, 21.962, 18.541], [3.914, 21.906, 18.426], [10.068, 11.994, 21.088], [6.886, 11.994, 21.088], [4.976, 14.73, 21.088], [8.158, 14.73, 21.088], [6.249, 17.465, 21.088], [4.34, 20.2, 21.088], [9.431, 17.465, 21.088], [7.522, 20.2, 21.088], [5.613, 22.936, 21.088], [8.795, 22.936, 21.088], [5.4, 11.083, 23.651], [8.583, 11.083, 23.651], [6.673, 13.818, 23.651], [9.855, 13.818, 23.651], [7.946, 16.553, 23.651], [6.037, 19.289, 23.651], [4.764, 16.553, 23.651], [9.219, 19.289, 23.651], [7.31, 22.024, 23.651], [4.128, 22.024, 23.651]]}, "notes_on_the_results": {"warnings": ["The ceramic's top, from which the height is taken, is at its highest F, and 0.26 Å above the bare face's. Of the atoms in its outer 1 Å, 2 of 6 F have risen by 0.21 to 0.93 Å and 3 of 6 F have sunk by 0.16 to 0.24 Å. The rest have kept their heights within 0.1 Å."]}, "run_times": ["search of a film's placings with PET-MAD (104 atoms): 99 s on 16 vCPUs (AMD EPYC).", "r²SCAN+rVV10 relaxation of a slab, 5 runs (40 to 104 atoms): 27 to 470 s each on 16 vCPUs (AMD EPYC).", "r²SCAN+rVV10 levels of a slab (104 atoms): 67 s on 16 vCPUs (AMD EPYC)."]}